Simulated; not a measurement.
{"formula": "GaCrSe3", "space_group": "Pnma", "property": "electric field gradients and quadrupole couplings", "method": {"name": "r²SCAN", "program": "dft", "known_error": "In our tests on 74 crystals, none a known magnet or with a U, 83 quadrupole couplings lay typically 10% from the measured ones, but small ones can be far off, and in four salts with nearly degenerate d orbitals Fe's Mössbauer splittings were mostly 1.6 to 3 times too large."}, "notes": ["The gradients are for atoms at rest. Vzz is the tensor's principal value of largest size. A coupling is the size of eQVzz/h, for the isotope's tabulated quadrupole moment Q (Stone, IAEA, INDC(NDS)-0833, 2021). A site's number counts its element's sites in the structure's order.", "The gradients are those of the magnetic state, whose order, uneven filling of the orbitals or slight distortion can give a site a gradient or an asymmetry that the structure's symmetry forbids. Where it makes a site's atoms differ, the largest is given. An NQR line leaves out the hyperfine field of that order, which would split it.", "The remaining notes are on the crystal's structure and ground state.", "r²SCAN can choose the wrong magnetic order, or give one to a crystal that really has none."], "caution": "Some of these results are doubtful; see the notes after them.", "values": {"sites": {"Ga": {"Vzz_1e21_V_per_m2": -1.61, "asymmetry": 0.64, "Vzz_axis": "towards a neighbouring Se", "isotope": "69Ga", "quadrupole_coupling_size_MHz": 6.65, "highest_NQR_line_MHz": 3.54}, "Cr": {"Vzz_1e21_V_per_m2": 1.0, "asymmetry": 0.55, "isotope": "53Cr", "quadrupole_coupling_size_MHz": 3.62, "highest_NQR_line_MHz": 1.9}, "Se1": {"Vzz_1e21_V_per_m2": 9.3, "asymmetry": 0.65}, "Se2": {"Vzz_1e21_V_per_m2": 10.3, "asymmetry": 0.82}, "Se3": {"Vzz_1e21_V_per_m2": 14.8, "asymmetry": 0.16}}}, "structure": {"cell": {"a": 10.268, "b": 3.762, "c": 12.494}, "sites": [["Ga", "4c", 0.2344, 0.25, 0.2066], ["Cr", "4c", 0.4032, 0.25, 0.89], ["Se", "4c", 0.2655, 0.25, 0.3955], ["Se", "4c", 0.4091, 0.25, 0.6817], ["Se", "4c", 0.4271, 0.25, 0.0952]], "relaxed_in": "r²SCAN", "starting_structure": "a measured one from the Crystallography Open Database"}, "ground_state": {"method": "r²SCAN", "program": "dft", "energy_above_hull_meV_per_atom": 0, "magnetic_order": "antiferromagnetic"}, "notes_on_the_results": {"notes": ["By Löwdin's projections, Ga's p orbital along the axis of Vzz holds 0.58 electrons, and the two across it 0.58 each on average. These counts move charge from anions to cations, so they compare only between sites with like neighbours, and to about 0.03 electron. In our tests an imbalance of under 0.2 electron followed the gradient poorly.", "Where the asymmetry is near 1, Vzz's sign and axis say little.", "The remaining notes are on the crystal's structure and ground state.", "Without a U, the gap in r²SCAN of a compound with moments on an open d shell can be several times too narrow."]}, "run_times": {"this_property": ["r²SCAN single point with electric field gradients (20 atoms, 84 k-points, spin-polarised): 41 s on 16 vCPUs (AMD EPYC).", "r²SCAN single point (20 atoms, 84 k-points, spin-polarised): 67 s on 16 vCPUs (AMD EPYC).", "Together these used 29 vCPU-minutes."]}}